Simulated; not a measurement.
{"step": "SiH(CH3)3* → SiH(CH3)2* + CH3*", "covered_by": "Si*, 12 in the cell, or 10.7 a nm²", "face": "Mo(110)", "about": "Part of a network of reactions for the thermal atomic layer deposition of Mo on itself. The slab was cut from the crystal at rev-vdW-DF2's lattice (a = 3.149 Å), and is 6.7 Å thick, with its lowest 50% of atoms held. In rev-vdW-DF2's tests of this slab with Cl, CO and an adatom, a finer k-mesh than the energies' moved an energy of adsorption by up to 0.03 eV (1.5%), a wider cell (where the site was the same) by 0.02 eV (0.8%), and more held layers by 0.02 eV (0.9%), where the percentages are of those energies' mean size. ", "method": "Plane-wave PAW DFT in our DFT code. rev-vdW-DF2 made the structures and vibrations, from starts that learned potentials proposed, and r²SCAN+rVV10, optB88-vdW and RPBE are single points on those structures. optB88-vdW is close kin to rev-vdW-DF2, so their agreement shows little. RPBE has no dispersion, so it binds large fragments too weakly, to the slab and to each other. A star marks what is adsorbed. Energies are electronic, with no zero-point energy unless they say so. PET-MAD ran with D3 dispersion. The slab is Mo64, with its lowest 32 atoms held, in a cell of 1.12 nm² by 27.5 Å, with a dipole correction. Its k-mesh is 2×2 shifted for structures and 3×3 for energies, which are extrapolated from a Gaussian smearing of 0.2 eV. Each energy had a search for lower electronic states. rev-vdW-DF2's also tested for a magnet, and the other methods have spin only where it found one. In a bond or a structure the slab's atoms are marked (s) and the layer's (l), and z is from the slab's highest atom under the layer alone. Atoms count as bonded within 1.22 times the sum of their covalent radii plus 0.1 Å, and hollows of different stacking aren't told apart. Wavenumbers are with the slab held still, so by the reduced mass the stretch of a bond to one of its atoms is too low, by up to about half where that atom is much the lighter. The layer is held still too, so the stretch of a heavy atom's bond to one of its light atoms can be several times too low. The layer serves as the surface. Its atoms stay near their places in the lowest arrangement found in which all touch the slab, and none of the slab's moves by over about 1.8 Å. Each energy is taken against that layer alone. Whatever the equation names is added to the whole layer. Whether such a layer would form, or last at a process's temperature, isn't tested here. Each reactant and product is at its lowest found, in a cell of its own with the whole layer. But SiH(CH3)3* was sought by landing the free molecule, so a lower form may lie behind a barrier. A path may pass through such a form, and the values still count from the given one.", "the_layer_alone_in_rev-vdW-DF2": {"copies_by_their_bonds": {"Si to 4 Mo": 8, "Si to 3 Mo": 4}, "contacts_of_bonding_length_between_copies": {"Si–Si": 12}}, "search": "The learned potential PET-MAD began 18 scans and 40 guesses with the bonds half made, and refined the lowest. DFT tried 2 of its lowest paths, and a lower one may exist. Moves between sites are taken to be faster than the step.", "known_errors": ["Against 15 barriers of small molecules on Ru, Rh, Ir and NiAl, derived from measurements (three are those of functionals that match molecular beams, one of them RPBE), the mean absolute error was 0.41 eV (46% of the mean size) in rev-vdW-DF2, 0.50 (55%) in r²SCAN+rVV10, 0.35 (39%) in optB88-vdW and 0.16 (18%) in RPBE. On average rev-vdW-DF2 put the 7 from the gas 0.56 eV (77%) too low, the 5 splittings on the surface 0.29 eV (31%) too low and the 3 recombinations 0.28 eV (22%) too high. In rev-vdW-DF2, 29 differences between them of over 0.2 eV (0.87 on average) were 58% off, and 86% had the right sign. So rev-vdW-DF2 missed our pass mark (0.2 eV and 25%, with differences under 50% off and 85% right in sign). RPBE met it. Trends between faces are barely tested. No measured case had a halogen, a precursor or a large ligand, or was on Mo or a silicide.", "That check is of clean faces. Among spectators only two values were checked, water's binding among O on Ru and CO's barrier to burning among O on Rh (with 0.44 of a layer, against the measured 0.5), and the mean absolute error was 0.18 eV (20% of the mean size) in rev-vdW-DF2, 0.33 (37%) in r²SCAN+rVV10, 0.18 (21%) in optB88-vdW and 0.27 (30%) in RPBE. These are too few for a pass.", "A lower arrangement may exist. A fragment that is no step's reactant has seldom had such a start.", "Of 161 random states and tops on covered faces, a search twice as long from another seed found one lower by over 0.1 eV for 29 (18%), by 1.12 eV at most, and only a higher one for 25. It found one for 1 of the 2 that had none.", "In 14 random cases with no spin in the narrower cells, VASP's r²SCAN+rVV10 gave the saddles' heights over their two ends within 0.008 eV of this program's on average (1.0% of their mean size), and 0.04 eV at worst."], "outcome": "The top is a saddle that was converged on DFT's forces, with a negative curvature along its mode. DFT relaxations from its two sides gave the structures before and after it. Those could stop at 0.05 eV/Å, so either may be a shelf and no true minimum.", "top_above_the_reactants_eV": {"covered": {"rev-vdW-DF2": 1.24, "r²SCAN+rVV10": 1.11, "optB88-vdW": 1.39, "RPBE": 1.55, "range": "0.44 eV, 33% of their mean size (0.28 eV without RPBE)"}}, "top_above_the_free_molecule_eV": {"covered": {"rev-vdW-DF2": 0.77, "r²SCAN+rVV10": 0.63, "optB88-vdW": 0.82, "RPBE": 1.79, "range": "1.16 eV, 116% of their mean size (0.19 eV without RPBE)", "signs": "agree"}, "clean": {"rev-vdW-DF2": 0.25, "r²SCAN+rVV10": 0.07, "optB88-vdW": 0.39, "RPBE": 1.62}}, "rise_of_the_top_from_the_clean_face_eV": {"rev-vdW-DF2": 0.52, "r²SCAN+rVV10": 0.56, "optB88-vdW": 0.43, "RPBE": 0.17, "range": "0.39 eV, 93% of their mean size (0.13 eV without RPBE)", "signs": "agree"}, "rates": {"about": "By transition-state theory, at kT/h over the highest in free energy of the top and the two sides, with no tunnelling, diffusion or count of equivalent paths. Where two fragments meet, a constant is per site, and is to be multiplied by both coverages. The adsorbate's atoms vibrate harmonically on a rigid slab, with imaginary modes and those under 50 cm⁻¹ raised to that, which understates the entropy of what is loosely bound. They leave out the layer's own vibrations and the entropy of its arrangements. The products apart have no energy here, so no rise to them is counted.", "°C": [200, 300, 400], "forward": {"rev-vdW-DF2_zero_point_change_to_the_top_eV": -0.05, "rev-vdW-DF2_prefactor_over_the_top_at_300_°C_per_s": "6.5e+11", "log10_rate_constant_per_s": {"rev-vdW-DF2": [-0.9, 1.3, 2.9], "r²SCAN+rVV10": [0.5, 2.5, 3.9], "optB88-vdW": [-2.5, 0.0, 1.8], "RPBE": [-4.2, -1.4, 0.6], "range": [4.7, 3.9, 3.3], "range_without_RPBE": [3.0, 2.5, 2.1]}}, "from_the_gas": {"about": "Of an ideal gas that is trapped at every collision, and then either leaves or takes this step, on 15 sites a nm².", "collisions_per_site_and_s_at_10_Pa": [9400.0, 8500.0, 7900.0], "log10_chance_per_collision": {"rev-vdW-DF2": [-12.1, -10.6, -9.5], "r²SCAN+rVV10": [-10.6, -9.3, -8.4], "optB88-vdW": [-12.6, -11.0, -9.8], "RPBE": [-23.0, -19.5, -17.1], "range": [12.4, 10.2, 8.7], "range_without_RPBE": [2.0, 1.7, 1.4]}}}, "in_rev-vdW-DF2": {"apart": {"SiH(CH3)3*": "no bond to the slab"}, "along_the_path": {"before": {"eV_against_the_top_on_the_structures_mesh": -1.15, "parting_Si5–C7_Å": 1.88, "bonded": "no bond to the slab"}, "top": {"eV_against_the_top_on_the_structures_mesh": 0.0, "parting_Si5–C7_Å": 2.44, "bonded": "C to 1 Si"}, "after": {"eV_against_the_top_on_the_structures_mesh": -2.15, "parting_Si5–C7_Å": 5.21, "bonded": "Si to 1 Si; C to 1 Si"}}, "at_the_top": {"bonds_to_the_slab_Å": {"C7–Si(l)": [1.95]}, "own_bonds_Å": {"C1–Si5": 1.86, "Si5–H6": 1.48, "Si5–C11": 1.86}, "bader_charge_e": -0.03, "bader_charges_e": {"C1": -0.78, "Si5": 2.57, "C7": -0.77, "C11": -0.78}, "work_function_eV": {"the_layer_alone": 5.19, "with_it": 3.56}, "wavenumbers_cm-1": "116i 55 72 86 88 111 129 139 183 199 224 308 487 597 610 643 664 671 746 785 819 850 859 1009 1234 1240 1319 1377 1385 1388 1389 1403 2213 2720 2858 2937 2939 3006 3009 3013 3036 3037", "structure_Å": "C1 0.00 0.00 5.48; H2 0.28 -0.52 6.41; H3 -0.45 0.97 5.76; H4 -0.76 -0.58 4.94; Si5 1.49 0.37 4.44; H6 1.35 0.69 3.01; C7 2.22 -1.83 3.69; H8 2.93 -0.97 3.83; H9 2.55 -2.63 4.37; H10 1.12 -1.70 3.82; C11 2.89 1.11 5.42; H12 3.08 0.53 6.33; H13 2.58 2.12 5.71; H14 3.81 1.19 4.82; Si(l) 2.39 -2.12 1.77"}}, "notes": ["SiH(CH3)3* is taken as it lands from the gas, with no full bond from its Si to the slab. A form with one may be much lower, and may be the one in which it lands on another face.", "The two faces' tops are bound in unlike ways, so their difference includes a change of path.", "In RPBE the reactant lies above the free molecule at this structure, so barriers and rates from that state mean little there."], "run_times": ["a search for a fragment's layers with the learned potential PET-MAD (89 atoms): 1,412 s on 16 vCPUs (AMD EPYC).", "anneals by molecular dynamics, and relaxations with a learned potential, and not DFT (76 atoms): 113 s on one shared H100.", "relaxations with a learned potential, and not DFT (76 atoms): 1 s on one shared H100.", "rev-vdW-DF2 relaxation of a slab in our DFT code, 5 runs (76 atoms): 47 to 105 s each on 16 vCPUs (AMD EPYC, Intel Xeon).", "rev-vdW-DF2 single point on a slab in our DFT code, with a search for lower electronic states, 4 runs (76 to 90 atoms): 39 to 693 s each on 16 vCPUs (AMD EPYC, Intel Xeon).", "a search for a fragment's poses with the learned potential PET-MAD (90 atoms): 461 s on 16 vCPUs (AMD EPYC).", "a search for a step's saddles with the learned potential PET-MAD (90 atoms): 2,244 s on 16 vCPUs (AMD EPYC).", "rev-vdW-DF2 search for a saddle and its ends in our DFT code, with the learned potential PET-MAD choosing the steps (90 atoms): 2,133 s on 16 vCPUs (Intel Xeon).", "r²SCAN+rVV10 single point on a slab in our DFT code, with a search for lower electronic states, 2 runs (76 to 90 atoms): 149 to 208 s each on 16 vCPUs (AMD EPYC).", "optB88-vdW single point on a slab in our DFT code, with a search for lower electronic states, 2 runs (76 to 90 atoms): 47 to 93 s each on 16 vCPUs (AMD EPYC).", "RPBE single point on a slab in our DFT code, with a search for lower electronic states, 2 runs (76 to 90 atoms): 33 to 60 s each on 16 vCPUs (AMD EPYC).", "rev-vdW-DF2 force constants of an adsorbate by finite differences in our DFT code, 3 runs (90 atoms): 612 to 767 s each on 16 vCPUs (AMD EPYC, Intel Xeon)."]}